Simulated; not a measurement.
{"formula": "Y2Pt5Cu5", "space_group": "Pmmm", "property": "optical response and colour of a metal", "method": {"name": "r²SCAN", "program": "dft", "known_error": "In our tests on 21 metals, its reflectance near 633 nm missed the measured one by 4 percentage points in the median, but by 19 to 28 in copper, TiN and AuAl₂, and in an earlier test by 38 in VN."}, "notes": ["The spectrum is that of independent particles, without local fields or spin–orbit coupling. The free electrons' damping isn't calculated, but taken as 0.1 eV. The transitions between bands are smeared by 0.1 eV, and their lifetimes, which would smooth peaks and dips, are left out.", "A reflectance is a flat surface's at normal incidence, and the colour is that of its mirror reflection in daylight. They and ε are means over polarisations. The film is free-standing and has that mean ε, and the sunlight is AM1.5G. The sphere is far smaller than the wavelength, and a value for a range is a mean over photon energy.", "r²SCAN puts the filled d bands of Cu too high, so any transitions from them begin too low, in a true metal by some tenths of an eV.", "The lowest plasmon is taken as the first energy at which ε₁ rises through zero with an ε₂ under 2, or under 5 if that zero is sharp."], "values": {"unscreened_plasma_energy_of_free_electrons_eV": 4.17, "least_unscreened_plasma_energy_over_polarisations_eV": 3.54, "polarisation_of_plasmon_and_onset": "along a", "lowest_plasmon_eV": null, "interband_onset_eV": null, "reflectance_percent": {"450 nm": 63, "550 nm": 63, "633 nm": 62, "650 nm": 62}, "permittivity_at_633_nm": {"ε1": -4.0, "ε2": 26}, "interband_ε2": {"0.5 eV": 55, "0.75 eV": 55, "1 eV": 40, "1.25 eV": 33, "1.5 eV": 28, "2 eV": 25, "3 eV": 11, "5 eV": 4.6}, "plasmonic_quality_−ε1/ε2_at_633_nm": 0.16, "colour_CIELAB": {"L*": 83, "a*": 0, "b*": 0, "C*": 0}, "sunlight_absorbed_by_an_opaque_piece_percent": 37, "daylight_through_a_10_nm_film_percent": 19, "width_of_hyperbolic_range_eV": 0.0, "absorption_of_a_small_sphere_in_water_um2_per_um3": {"400 to 700 nm": 15, "700 to 1350 nm": 4.4}, "mean_interband_ε2_from_800_to_2500_nm": 41}, "structure": {"cell": {"a": 4.039, "b": 5.422, "c": 8.907}, "sites": [["Y", "1a", 0, 0, 0], ["Y", "1g", 0, 0.5, 0.5], ["Pt", "1d", 0.5, 0, 0.5], ["Pt", "4v", 0.5, 0.2498, 0.2394], ["Cu", "1f", 0.5, 0.5, 0], ["Cu", "2q", 0, 0, 0.3295], ["Cu", "2r", 0, 0.5, 0.1546]], "relaxed_in": "r²SCAN", "starting_structure": "a guess, made by putting other elements into another crystal's structure, and relaxing or resizing it with learned potentials"}, "ground_state": {"method": "r²SCAN", "program": "dft", "energy_above_hull_meV_per_atom": 36, "magnetic_order": "none"}, "notes_on_the_results": {"notes": ["The free electrons' plasma energy is 4.17 eV (5.2 along a, 3.5 along b and 3.5 along c). The plasmon is given for light polarised along a, where the crystal conducts best. That polarisation's ε₁ first rises through zero at 7.78 eV, but with an ε₂ of 2.6 that is too damped to count as a plasmon. With such a loss a zero counts only if its width is under a fifth of its energy, and this one's width is 4.47 eV. That polarisation has no plasmon up to 24 eV.", "For light polarised along a, the ε₂ of the transitions between bands is already over 1 at 0.3 eV, the lowest energy that is looked at, so no onset is given.", "At 633 nm, by axis, ε is −13 + 21i along a, 1.5 + 26i along b and −0.22 + 30i along c. Depending on the polarisation, it reflects 69% along a, 57% along b and 60% along c, a contrast of 12 points.", "The absorption of a small sphere of it in water has no strong, clear peak between 0.5 and 5 eV, but rises to 94 μm² per μm³ by 5 eV. The sphere's plasmon needs ε₁ near −3.5 and a small ε₂.", "From 5.31 eV to 6.92 eV, ε₁ is negative for one polarisation and positive for another, and that is the widest of several such stretches. But to count as hyperbolic it has to be larger in size than ε₂ in both, and no such range is 0.05 eV wide. Within that stretch it comes nearest at 5.84 eV, where ε is −0.63 + 4.4i along a, 0.65 + 4.5i along b and −0.03 + 4.7i along c."]}, "run_times": {"this_property": ["r²SCAN single point with independent-particle optics (12 atoms, 320 k-points, 160-point k-mesh for the optics, 200 bands, k·p interpolation between the k-points): 3.2 min on 4 vCPUs (Intel Xeon)."]}}